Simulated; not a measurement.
{"title": "H• breaking the Si–O back bond of (*O)₃SiF, from the Si side, on amorphous SiO₂ with 4.1 F per nm², at site 1", "sort": "a radical's attack on a back bond", "process": "chemical etching, by neutral molecules or atoms in a vacuum, with no ions, light or solvent", "equation": "(*O)₃SiF + H(g) → (*O)₂SiHF + *O•", "notation": "A star marks an atom that is bound to the rest of the solid, a dot a dangling bond, and (g) one molecule or atom in the gas.", "surface": "amorphous SiO₂ with 4.1 F per nm². The values are those of this slab's site 1 alone, and a glass's other sites can differ widely, even with the same formula.", "molecules": ["H, hydrogen atom"], "series": [{"series": "A radical breaks one of a surface atom's bonds (the surface: amorphous SiO₂ with 4.1 F per nm²; the site: 1; the bond: to *O (a back bond); the atom's end groups: F; the atom's bonds to the solid: 3; the atom that the radical attacks: the reacting one)", "what_changes": "the etchant", "here": "H"}, {"series": "A radical breaks one of a surface atom's bonds (the etchant: H; the surface: amorphous SiO₂ with 4.1 F per nm²; the site: 1; the bond: to *O (a back bond); the atom's end groups: F; the atom's bonds to the solid: 3)", "what_changes": "the atom that the radical attacks", "here": "the reacting one"}, {"series": "A radical breaks one of a surface atom's bonds (the etchant: H; the atom's end groups: F; the atom's bonds to the solid: 3; the atom that the radical attacks: the reacting one; the kind of bond: one to the solid)", "what_changes": "the surface and its site, and where an atom has unlike bonds the one that breaks", "here": "amorphous SiO₂ with 4.1 F per nm²; site 1; (*O)₃SiF; bond to *O (a back bond)"}, {"series": "A radical breaks one of a surface atom's bonds (the etchant: H; the surface: amorphous SiO₂ with 4.1 F per nm²; the site: 1; the atom's end groups at first: F; the atom that the radical attacks: the reacting one; the kind of bond: one to the solid; the earlier steps' gas: HF)", "what_changes": "the number of earlier steps on that atom", "here": "0, (*O)₃SiF, bond to *O (a back bond)"}], "method": {"slab": "The slab was cut from a glass that the learned potential PET-MAD-S 1.6 quenched from the melt, and that r²SCAN+rVV10 relaxed to zero stress. Its lower part is held, and the cut bonds there are capped with H or OH. That potential chose which silanols to condense, and annealed the top, and r²SCAN+rVV10 then chose among several forms. F took the place of every silanol's OH, and one Si bears two. For this record DFT relaxed all but the 34 held atoms of the slab's 95 (Si₂₉H₆O₅₄F₆), in a periodic cell of 12.05 by 12.04 Å at 91° (1.45 nm²) that is 25 Å high.", "dft": "Plane-wave PAW DFT, with a cutoff of 570 eV (around which the plane waves fade out), the Γ point alone, Gaussian smearing of 0.01 eV and a dipole correction. Each gas is one molecule in a box, at the same cutoff. Structures were converged on r²SCAN+rVV10's own forces, to 0.03 eV/Å unless a doubt says otherwise, by our optimiser, in which a learned potential only chooses the next point. Each energy is then a single point with a search for lower electronic states, magnetic ones included. The values in HSE06-D3(BJ), rev-vdW-DF2 and RPBE are such single points on r²SCAN+rVV10's structures, and not those methods' own minima or saddles. RPBE has no dispersion term, so can put a state that dispersion binds, as it does a large adsorbed molecule, far too high.", "search": "Paths were searched with the potential PET-MAD (PET-MAD-S 1.6, learned from r²SCAN without spin), with D3(BJ) added. From 3 choices of reacting atoms it relaxed 80 poses with the bonds half made, tried to climb from 3 of them to saddles, and drove the bonds from 26 other starts, and found 0 paths. 2 of the lowest paths were then tried in DFT. The record gives one that runs downhill from the gas if there is one, and otherwise the lowest, preferring those without side reactions. Each saddle has a negative curvature in DFT, and was followed down on both sides. A lower path, or another reaction altogether, may exist. Any barrier between the gas and the path's start wasn't searched for in DFT. Beside those counts, a second search from 23 new starts, with another learned potential, offered DFT two further paths. The path that is given came from it. Paths that begin after some other reaction were refused. The lowest product was also sought by a second search, from new starts. Products with no other broken bond were also sought from every side of the bond. In a further try DFT led the etchant to the bond along 5 open lines, which PET-MAD had helped to choose. On a line, one of the etchant's atoms was held near points 0.2 Å apart while the rest relaxed roughly, and was then let go. Saddles were sought freely from the humps of any line that ended as asked. Of 5 starts, none gave the step's new bonds with no other change, and none took the etchant to another atom or bond. The adsorbed complex was relaxed from a minimum that this try or an earlier search had met.", "clusters": "A value “on a cluster” is the slab's in HSE06-D3(BJ), plus the named method's less HSE06-D3(BJ)'s on H6FO3Si2, which is cut from each structure around the reacting atoms, with H on its 5 cut bonds. A gas is its own cluster. Those runs are the DFT code's, all-electron and scalar-relativistic, with the functionals in x2c-TZVPPall with added diffuse functions, and with no counterpoise correction. CCSD(T) is on restricted Hartree–Fock orbitals, with a frozen core and frozen natural orbitals, in x2c-TZVPPall, and MP2 adds the step to x2c-QZVPPall with diffuse functions, without extrapolating. Whatever the cluster leaves out, such as most of a molecule's binding by dispersion, stays the hybrid's. As a test of the cut, the change from r²SCAN+rVV10 to HSE06-D3(BJ) in the barrier differs by 0.02 eV between cluster and slab, or 1% of that value.", "zero_point_terms": "They are harmonic, from the vibrations of 7 atoms at and around the reacting bonds, with all the others held.", "warnings": "The optimiser's points go through the program's interface for dynamics, which can warn of a trajectory's energy whenever the search jumps to an unrelated structure. A real change of electronic state at a given structure shows against its single point, and is then listed as a doubt."}, "known_errors": ["For five abstractions of H from silanes and germane by H or Br atoms in the gas, whose measured activation energies are 0.03 to 0.22 eV, r²SCAN+rVV10 and HSE06-D3(BJ) gave no barrier, and CCSD(T) on r²SCAN+rVV10's paths was 67% too low, so all missed our mark. The highest step of one atom's removal didn't predict the measured activation energies of eight whole etches of Si and SiO₂, and missed our mark. Three of those, all by halogens or their atoms, had a stage for which no path to a stable product was found, and the other five were off by 0.8 eV on average (about 80%).", "In a random 44 steps with a whole barrier, a harder search from another seed moved that by a mean 0.04 eV (3%), and lowered no highest saddle by over 0.05 eV, but in two it found only a barrier 0.3 or 0.5 eV (5 or 48%) higher. Of eight with a partial or stray path, it lowered one by 1.05 eV (75% of those barriers' mean). Of 11 with no barrier, it gave a saddle in one. ", "Energies are electronic ones, extrapolated to no smearing, with no zero-point, thermal or entropy terms and no spin–orbit coupling. They hold for this slab and coverage, and the slab's size wasn't varied for this case.", "A radical's barrier depends on the side from which it comes, and even a harder search can miss the best side. "], "doubts": ["Semilocal DFT spreads an unpaired electron too widely, which usually lowers a radical's barriers, and can remove them."], "reacting_bonds": {"mechanism_searched": "The radical binds to the reacting Si atom, and the bond parts. An attack on the bond's other atom is another step.", "site_and_mechanism": "directly", "bonds_to_form": ["Si74–H96"], "bonds_to_break": ["Si74–O63"]}, "outcome": "One saddle was found on the path.", "values": [{"quantity": "barrier", "definition": "The energy of the saddle less that of the adsorbed complex. The path itself starts 0.07 eV above the latter, and no barrier between those two was calculated.", "eV": {"r²SCAN+rVV10": 2.32, "CCSD(T) on a cluster": 2.98, "HSE06-D3(BJ)": 2.6, "rev-vdW-DF2": 1.93, "RPBE": 1.81, "ωB97M-V on a cluster": 2.72}, "agreement": "The slab's 3 methods with dispersion span 0.67 eV, or 29% of r²SCAN+rVV10's value.", "zero_point_term_to_add_eV": {"r²SCAN+rVV10": 0.08}}, {"quantity": "saddle's energy from the gas", "definition": "The energy of the saddle less that of the reactants apart. It's negative where the saddle lies below the gas's level.", "eV": {"r²SCAN+rVV10": 2.21, "CCSD(T) on a cluster": 2.96, "HSE06-D3(BJ)": 2.57, "rev-vdW-DF2": 1.85, "RPBE": 1.99, "ωB97M-V on a cluster": 2.74}, "agreement": "The slab's 3 methods with dispersion agree on the sign, and span 0.72 eV, or 33% of r²SCAN+rVV10's value. RPBE, without dispersion, has the same sign as r²SCAN+rVV10.", "zero_point_term_to_add_eV": {"r²SCAN+rVV10": 0.13}}, {"quantity": "reverse barrier", "definition": "The energy of the saddle less that of the path's end.", "eV": {"r²SCAN+rVV10": 1.22, "CCSD(T) on a cluster": 1.83, "HSE06-D3(BJ)": 1.58, "rev-vdW-DF2": 1.03, "RPBE": 1.48, "ωB97M-V on a cluster": 1.7}, "agreement": "The slab's 3 methods with dispersion span 0.55 eV, or 45% of r²SCAN+rVV10's value.", "zero_point_term_to_add_eV": {"r²SCAN+rVV10": -0.04}}, {"quantity": "largest rise", "definition": "Each method's own largest rise from one state to a later one, between the reactants and the products, among the states that it calculated. In r²SCAN+rVV10 it's from the adsorbed complex to the saddle.", "eV": {"r²SCAN+rVV10": 2.32, "CCSD(T) on a cluster": 2.98, "HSE06-D3(BJ)": 2.6, "rev-vdW-DF2": 1.93, "RPBE": 1.99, "ωB97M-V on a cluster": 2.74}, "agreement": "The slab's 3 methods with dispersion span 0.67 eV, or 29% of r²SCAN+rVV10's value.", "zero_point_term_to_add_eV": {"r²SCAN+rVV10": 0.08}}, {"quantity": "adsorption energy", "definition": "The energy of the adsorbed complex less that of the reactants apart. It's negative where the gas binds, before it reacts. Only places near the reacting sites were searched.", "eV": {"r²SCAN+rVV10": -0.11, "CCSD(T) on a cluster": -0.02, "HSE06-D3(BJ)": -0.03, "rev-vdW-DF2": -0.09, "RPBE": 0.18, "ωB97M-V on a cluster": 0.03}, "agreement": "The slab's 3 methods with dispersion agree on the sign, and span 0.08 eV, or 73% of r²SCAN+rVV10's value. RPBE, without dispersion, has the opposite sign to r²SCAN+rVV10.", "zero_point_term_to_add_eV": {"r²SCAN+rVV10": 0.05}}, {"quantity": "reaction energy", "definition": "The energy of the path's end less that of the reactants apart. It's negative where the step releases energy. The product is the minimum in which this path ends, and may not be the lowest.", "eV": {"r²SCAN+rVV10": 0.98, "CCSD(T) on a cluster": 1.13, "HSE06-D3(BJ)": 0.99, "rev-vdW-DF2": 0.81, "RPBE": 0.51, "ωB97M-V on a cluster": 1.04}, "agreement": "The slab's 3 methods with dispersion agree on the sign, and span 0.18 eV, or 18% of r²SCAN+rVV10's value. RPBE, without dispersion, has the same sign as r²SCAN+rVV10.", "zero_point_term_to_add_eV": {"r²SCAN+rVV10": 0.17}}], "rate_constants": {"about": "log₁₀ of rates in s⁻¹ over one saddle at one site, by harmonic transition-state theory. Each takes its method's energies, and r²SCAN+rVV10's quantum vibrations of the atoms that the zero-point terms cover, with those under 50 cm⁻¹ raised to that. The spread is that of the methods with dispersion. It isn't the whole error, since tunnelling, other paths, anharmonic motion and the other atoms' entropy are left out. None is given where a barrier is too low for the theory, or from a molecule that the method binds by under 3kT. They haven't been checked against measurements, and aren't rates of growth or etching.", "tables": [{"of": "From the gas over the saddle. It's for a free site and an ideal gas at 1 Torr, and holds while adsorbed molecules mostly desorb again. None is given where they would mostly fill the site.", "rates": [{"celsius": 25, "log10_per_second": {"r²SCAN+rVV10": -33.9, "CCSD(T) on a cluster": -46.6, "HSE06-D3(BJ)": -40.0, "rev-vdW-DF2": -27.8, "RPBE": -30.2, "ωB97M-V on a cluster": -43.0}, "spread_in_decades": 18.8}, {"celsius": 250, "log10_per_second": {"r²SCAN+rVV10": -17.1, "CCSD(T) on a cluster": -24.4, "HSE06-D3(BJ)": -20.6, "rev-vdW-DF2": -13.7, "RPBE": -15.0, "ωB97M-V on a cluster": -22.3}, "spread_in_decades": 10.7}, {"celsius": 600, "log10_per_second": {"r²SCAN+rVV10": -8.3, "CCSD(T) on a cluster": -12.6, "HSE06-D3(BJ)": -10.3, "rev-vdW-DF2": -6.2, "RPBE": -7.0, "ωB97M-V on a cluster": -11.3}, "spread_in_decades": 6.4}]}, {"of": "Backwards from the path's end over the saddle.", "rates": [{"celsius": 25, "log10_per_second": {"r²SCAN+rVV10": -7.9, "CCSD(T) on a cluster": -18.2, "HSE06-D3(BJ)": -14.0, "rev-vdW-DF2": -4.7, "RPBE": -12.3, "ωB97M-V on a cluster": -16.0}, "spread_in_decades": 13.5}, {"celsius": 250, "log10_per_second": {"r²SCAN+rVV10": 0.7, "CCSD(T) on a cluster": -5.1, "HSE06-D3(BJ)": -2.8, "rev-vdW-DF2": 2.5, "RPBE": -1.8, "ωB97M-V on a cluster": -3.9}, "spread_in_decades": 7.6}, {"celsius": 600, "log10_per_second": {"r²SCAN+rVV10": 5.3, "CCSD(T) on a cluster": 1.8, "HSE06-D3(BJ)": 3.2, "rev-vdW-DF2": 6.4, "RPBE": 3.8, "ωB97M-V on a cluster": 2.5}, "spread_in_decades": 4.6}]}]}, "notes": ["A separate search over sites and conformers found no product of this equation alone that lies more than 0.05 eV below this path's."], "states": {"about": "All of these are r²SCAN+rVV10's, unless a key names another method. An atom's number is its place in the cell, and a bonded neighbour is any atom within about 1.3 times the sum of the covalent radii, which at a saddle can be a mere contact. Energies count from the surface before the step, with any arriving gas far away. An imaginary wavenumber is from DFT's curvature along a direction that the optimiser's model gave, so its size is a lower limit. Stiff vibrations are the harmonic ones above 1300 cm⁻¹, of the atoms around the reacting bonds alone. Atoms' moments are Hirshfeld's. A slab's gap and edges are those of the whole thin slab at its k-points, surface states and underside included, so they aren't the material's own. The dipole is the whole cell's, and is positive where its positive end is on top.", "in_order": [{"state": "the surface before the step", "is": "a minimum", "lengths_Å": {"Si74–O63": 1.63}, "bonded_neighbours_Å": {"O63": "Si48 1.62, Si74 1.63", "Si74": "F94 1.56, O77 1.61, O78 1.62, O63 1.63"}, "bader_charges_e": {"O63": -1.67, "Si74": 3.37}, "gap_eV": {"r²SCAN+rVV10": 6.5, "HSE06-D3(BJ)": 7.66}, "band_edges_from_the_vacuum_eV": {"r²SCAN+rVV10": {"highest_filled": -8.84, "lowest_empty": -2.35}, "HSE06-D3(BJ)": {"highest_filled": -9.82, "lowest_empty": -2.16}}, "dipole_e_Å": -0.89, "angles_deg": {"Si74–O63–Si48": 125}}, {"state": "the arriving gas", "is": "an atom of H", "bonded_neighbours_Å": {"H96": "none"}, "bader_charges_e": {"H96": 0.0}, "moments_muB": {"molecule": 1.0, "H96": 1.0}}, {"state": "the adsorbed complex", "is": "a minimum off the path, the lowest that was found with the gas whole, which may lie at another site", "energy_eV": -0.11, "lengths_Å": {"H96–Si52": 3.09, "H96–Si48": 3.17}, "bonded_neighbours_Å": {"Si48": "O50 1.61, O35 1.62, O63 1.62, O44 1.63", "Si52": "O54 1.60, O33 1.61, O61 1.62, O53 1.64", "H96": "none"}, "bader_charges_e": {"Si48": 3.36, "Si52": 3.37, "H96": 0.01}, "moments_muB": {"cell": 1.0, "H96": 0.8}, "gap_eV": {"r²SCAN+rVV10": 4.66, "HSE06-D3(BJ)": 6.4}, "dipole_e_Å": -0.88}, {"state": "the path's start", "is": "a minimum", "energy_eV": -0.05, "lengths_Å": {"Si74–H96": 3.13, "Si74–O63": 1.63}}, {"state": "the saddle", "is": "a saddle", "energy_eV": 2.21, "lengths_Å": {"Si74–H96": 1.52, "Si74–O63": 2.09}, "angles_deg": {"O63–Si74–H96": 164}, "imaginary_wavenumber_per_cm": 444, "stiff_vibrations_per_cm": [1933], "bonded_neighbours_Å": {"O63": "Si48 1.64, Si74 2.09", "Si74": "H96 1.52, F94 1.58, O78 1.62, O77 1.65, O63 2.09", "H96": "Si74 1.52"}, "bader_charges_e": {"O63": -1.21, "Si74": 3.27, "H96": -0.58}, "moments_muB": {"cell": 1.0, "O63": 0.49, "O77": 0.22}, "gap_eV": {"r²SCAN+rVV10": 0.52, "HSE06-D3(BJ)": 1.16}, "dipole_e_Å": -0.86}, {"state": "the path's end", "is": "a minimum", "energy_eV": 0.98, "lengths_Å": {"Si74–H96": 1.46, "Si74–O63": 4.31}, "stiff_vibrations_per_cm": [2337], "bonded_neighbours_Å": {"O63": "Si48 1.64", "Si74": "H96 1.46, F94 1.57, O78 1.61, O77 1.62", "H96": "Si74 1.46"}, "bader_charges_e": {"O63": -0.87, "Si74": 3.25, "H96": -0.69}, "moments_muB": {"cell": -1.0, "O63": -0.86}, "gap_eV": {"r²SCAN+rVV10": 1.93, "HSE06-D3(BJ)": 3.6}, "dipole_e_Å": -0.76}]}, "structures": {"about": "Positions in Å of the reacting groups and the atoms that hold them, with the vacuum along +z. The minima and saddles are r²SCAN+rVV10's. The slab is periodic in its plane, so two bonded atoms may be printed a cell apart.", "the path's start": "Si48 7.61 2.45 11.98; O63 7.09 2.82 13.47; Si74 7.37 1.92 14.81; O77 6.18 0.84 14.92; O78 8.74 1.06 14.84; F94 7.29 2.87 16.05; H96 7.66 0.22 17.42", "the saddle": "Si48 7.59 2.40 12.05; O63 7.10 2.77 13.56; Si74 7.42 1.76 15.36; O77 6.11 1.03 14.67; O78 8.82 1.08 14.89; F94 7.35 3.19 16.01; H96 7.24 1.00 16.67", "the path's end": "Si48 7.53 2.58 11.94; O63 6.73 3.38 13.13; Si74 8.10 0.66 16.18; O77 7.01 0.25 15.04; O78 9.58 0.26 15.68; F94 8.01 2.22 16.34; H96 7.82 0.01 17.46"}, "notes_on_the_results": {"doubts": ["This is one patch of 1.5 nm² of one glass, whose sites differ from each other and from other patches'. It has strained small rings, and hollows about 5 Å deep. Its highest filled level lies at its back."]}, "run_times": ["search for the step's paths with the learned potential PET-MAD and D3(BJ) (96 atoms): 4,439 s on 16 vCPUs (AMD EPYC).", "starts for a second search with the learned potential PET-MAD and D3(BJ) (96 atoms): 383 s on 8 vCPUs (AMD EPYC).", "searches for saddles and their ends with a learned potential, and not DFT (96 atoms): 110 s on one shared H100.", "single points on a second search's paths with the learned potential PET-MAD and D3(BJ) (96 atoms): 58 s on 4 vCPUs (Intel Xeon).", "r²SCAN+rVV10 relaxation, with the learned potential PET-MAD choosing the steps, 8 runs (95 to 96 atoms): 36 to 1,336 s each on 16 vCPUs (AMD EPYC, Intel Xeon).", "r²SCAN+rVV10 single point, with a search for lower electronic states, 11 runs (95 to 96 atoms): 107 to 410 s each on 16 vCPUs (AMD EPYC, AMD EPYC 9755, Intel Xeon).", "r²SCAN+rVV10 relaxation of a molecule in the DFT code, with the learned potential PET-MAD choosing the steps (1 atoms): 28 s on 8 vCPUs (AMD EPYC).", "r²SCAN+rVV10 single point of a molecule in the DFT code, with a search for lower electronic states (1 atoms): 33 s on 8 vCPUs (AMD EPYC).", "r²SCAN+rVV10 search for saddles and their ends in the DFT code, with the learned potential PET-MAD choosing the steps (96 atoms): 1,198 s on 16 vCPUs (AMD EPYC).", "search for the lowest product with the learned potential PET-MAD and D3(BJ) (96 atoms): 416 s on 16 vCPUs (AMD EPYC).", "first guesses at the step's saddles with the learned potential PET-MAD and D3(BJ) (96 atoms): 415 s on 16 vCPUs (AMD EPYC).", "relaxations with a learned potential, and not DFT (96 atoms): 65 s on one shared H100.", "checks of the proposed structures with the learned potential PET-MAD and D3(BJ) (96 atoms): 26 s on 8 vCPUs (AMD EPYC).", "rev-vdW-DF2 single point of a molecule in the DFT code, with a search for lower electronic states (1 atoms): 14 s on 8 vCPUs (AMD EPYC).", "RPBE single point of a molecule in the DFT code, with a search for lower electronic states (1 atoms): 9 s on 8 vCPUs (AMD EPYC).", "HSE06-D3(BJ) single point of a molecule in the DFT code, with a search for lower electronic states (1 atoms): 10 s on 8 vCPUs (AMD EPYC).", "rev-vdW-DF2 single point, with a search for lower electronic states (95 atoms): 44 s on 16 vCPUs (Intel Xeon).", "RPBE single point, with a search for lower electronic states (95 atoms): 19 s on 16 vCPUs (AMD EPYC).", "HSE06-D3(BJ) single point, with a search for lower electronic states (95 atoms): 13 s on one H100.", "rev-vdW-DF2 single points on 3 structures in the DFT code, with a search for lower electronic states, 2 runs (96 atoms): 139 to 323 s each on 16 vCPUs (AMD EPYC, Intel Xeon).", "RPBE single points on 3 structures in the DFT code, with a search for lower electronic states, 2 runs (96 atoms): 141 to 162 s each on 16 vCPUs (AMD EPYC).", "HSE06-D3(BJ) single points on 3 structures in the DFT code, with a search for lower electronic states (96 atoms): 903 s on 16 vCPUs (Intel Xeon).", "r²SCAN+rVV10 force constants by finite differences in the DFT code, 5 runs (95 to 96 atoms): 233 to 1,737 s each on 16 vCPUs (AMD EPYC, Intel Xeon).", "r²SCAN+rVV10 force constants by finite differences in the DFT code (1 atoms): 32 s on 8 vCPUs (AMD EPYC).", "search for open lines to the bond with the learned potential PET-MAD and D3(BJ) (96 atoms): 525 s on 16 vCPUs (AMD EPYC).", "r²SCAN+rVV10 search for a direct attack in the DFT code, with the learned potential PET-MAD choosing the steps, 5 runs (96 atoms): 355 to 714 s each on 16 vCPUs (AMD EPYC, Intel Xeon).", "search for an intact product with the learned potential PET-MAD and D3(BJ) (96 atoms): 835 s on 16 vCPUs (AMD EPYC).", "HSE06-D3(BJ) single points on 3 structures in the DFT code, with a search for lower electronic states (96 atoms): 67 s on one H100.", "single points of a molecule or a capped cluster in HSE06-D3(BJ), ωB97M-V, r²SCAN+rVV10, in a triple-zeta basis, in the DFT code, 5 runs (1 to 12 atoms): 4 to 29 s each on 8 vCPUs (AMD EPYC).", "CCSD(T) of a molecule or a capped cluster in a triple-zeta basis, with MP2 in a quadruple-zeta one, in the DFT code, 4 runs (11 to 12 atoms): 37 to 218 s each on 16 vCPUs (AMD EPYC, Intel Xeon).", "CCSD(T) of a molecule or a capped cluster in a triple-zeta basis, with MP2 in a quadruple-zeta one, in the DFT code (1 atoms): 3 s on 8 vCPUs (AMD EPYC)."]}